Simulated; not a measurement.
{"formula": "Ta3SeBr6Cl", "space_group": "P3m1", "property": "refractive index and optical absorption", "method": {"name": "r²SCAN+rVV10 by independent particles, moved to HSE06's gap, without excitons, local fields, phonons or spin–orbit coupling", "program": "dft", "known_error": "In our tests on 54 crystals with direct gaps over 1.2 eV, it missed the refractive index measured below the gap by 3% on average, while Abbe numbers were about a quarter too high, and absorption near the edge was often only half the measured."}, "notes": ["Local fields would lower the index and the absorption most for light polarised perpendicular to its layers. In our tests on four layered semiconductors, that index less the one within the layers was 0.2 to 0.6 too high, so a large birefringence may be half the real one, and a small one many times too small or of the wrong sign.", "The onsets share the error of HSE06's gap. We have no test on such crystals, and in our tests on other compounds of early transition metals HSE06 was usually wider than the measured gap, mostly an edge of absorption, by 0.4 to 1.0 eV."], "caution": "The crystal's structure or ground state is in some doubt; see the notes after the results.", "values": {"refractive_index_at_long_wavelengths": 2.59, "electronic_permittivity": 6.68, "refractive_index_at_589_nm": 2.47, "refractive_index_at_589_nm_by_polarisation": {"across c": 2.34, "along c": 2.73}, "birefringence_at_long_wavelengths": 0.317, "birefringence_at_589_nm": 0.397, "abbe_number": null, "onset_of_direct_absorption_at_1_per_μm_eV": 1.53, "onset_above_band_gap_eV": 0.0, "onset_of_direct_absorption_at_10_per_μm_eV": 1.86, "direct_absorption_at_589_nm_per_μm": 4.9, "efficiency_of_an_ideal_solar_cell_0.5_μm_thick_by_direct_absorption_percent": 29.7}, "structure": {"cell": {"a": 7.043, "c": 6.476}, "sites": [["Ta", "3d", 0.1357, 0.8643, 0], ["Se", "1a", 0, 0, 0.2918], ["Br", "3d", 0.5018, 0.4982, 0.2216], ["Br", "3d", 0.83, 0.17, 0.7375], ["Cl", "1b", "1/3", "2/3", 0.8077]], "relaxed_in": "r²SCAN+rVV10", "starting_structure": "a calculated one, made by putting other elements into a structure from the Materials Project or the Crystallography Open Database and relaxing it with the learned potential PET-OMat"}, "ground_state": {"method": "r²SCAN+rVV10", "program": "dft", "energy_above_hull_meV_per_atom": 10, "magnetic_order": "none"}, "notes_on_the_results": {"notes": ["Every transition is moved up by 0.58 eV, which makes the least direct gap 1.53 eV, as in HSE06. That is also its band gap.", "The transition across r²SCAN+rVV10's least direct gap, at M, is weak: its Kane energy 2|p|²/m is 0.11 eV, as a mean over polarisations (0.16 across c and 0.01 along c). The first transition at that point whose mean Kane energy is 1 eV or more lies 2.66 eV higher.", "The polarisations' onsets lie close together: their spread, from where one reaches 1 per μm to where all do, is 0.06 eV.", "Up to 9 eV, the mean ε₂, smoothed by 0.1 eV, has 6 peaks, of which the lowest in energy and the most prominent are 2.8 at 1.8 eV, 5.1 at 3.6 eV, 8.0 at 4.5 eV and 7.1 at 7.7 eV.", "Light of 589 nm lies above the direct gap, so the index there is the real part of a complex one, which we haven't tested and which can change fast with the wavelength. The mean index doesn't rise from 656 nm to 486, where it is 2.76 and 2.65, so it has no Abbe number.", "Sunlight (AM1.5G) offers 28.1 mA/cm² above the band gap of 1.53 eV, of which a film 500 nm thick on a mirror, with no reflection at its front, absorbs 26.3. With only the radiative loss of a perfect absorber with that gap, a film's efficiency would be 29.7%.", "The remaining notes are on the crystal's structure and ground state.", "At its size, the gap in r²SCAN+rVV10 is typically 20 to 40% too narrow, by our tests, and can be under half the real one."]}, "run_times": {"this_property": ["HSE06 single point with band energies (11 atoms, 80 k-points, bands at 5 k-points): 23 s on 16 vCPUs (AMD EPYC).", "r²SCAN+rVV10 single point with independent-particle optics (11 atoms, 150 k-points, 118 bands, k·p interpolation between the k-points): 94 s on 4 vCPUs (Intel Xeon).", "r²SCAN+rVV10 single point with independent-particle optics (11 atoms, 150 k-points, 1 k-point for the optics, 32 empty bands): 35 s on 4 vCPUs (AMD EPYC).", "Together these used 15 vCPU-minutes."]}}